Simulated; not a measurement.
{"property": "the formation energy and dipole of a step, from a vicinal face", "crystal": "fcc Ir", "terrace": "(110)", "step": "the step along [1-12]", "vicinal_face": "(7 5 -1)", "PBEsol_sizes_ang": {"terraces' width": 6.64, "step's period": 4.7, "step's height": 1.36}, "series": ["The step along [1-12] on Ir(110), by the terraces' width", "The step along [1-12] between (110) terraces, on the (7 5 -1) faces of fcc crystals, by the crystal"], "method": "Plane-wave PAW DFT in VASP 6.6.1, in r²SCAN+rVV10, PBEsol, RPBE and LDA, with the dataset Ir (made for PBE), a cutoff of 400 eV and 0.3 eV of first-order Methfessel–Paxton smearing, from which the energies are extrapolated to none. In rVV10, b is 11.95. PBEsol relaxed the atoms, keeping their symmetry, until no force passed 0.007 eV/Å, with rough real-space projectors and 24 k-points in the whole zone. Each method's energy is a single point on that structure, stretched to the method's own bulk lattice, on 128 k-points in PBEsol and as dense a mesh in the others. Each slab's energy includes a small correction for the truncation of its Ewald sum. The runs have no spin. There is no spin–orbit, zero-point or thermal term. No reconstruction was tried, though some real faces and edges have one.", "definitions": "A vicinal face is a regular staircase of terraces and steps, each one layer high. The step's energy is the face's energy less that of its terraces, for each period or length of step, so it includes the steps' interaction at this spacing. The terraces' part is read from a straight line through the energies of relaxed flat slabs of 10 to 24 layers, whose single points have 1050 k-points, at as many Ir atoms for the area projected on the terrace. That fit, and the mean that gives the terrace's work function, weight the thicker slabs more. The dipole is the fall in the work function from the flat terrace's, times the face's area for each period of step and the vacuum's permittivity, and is positive with its positive end outward. Each slab was cut from the bulk crystal with a centre of inversion, so that its two faces are alike, and no atom is held. Lengths are in Å, and atoms are listed from the outermost in. Neighbours are those within 3.25 Å as cut. An atom's move and the mean change in its distances to them are from the slab as cut. Its d centre is the mean energy of its filled d states, relative to the Fermi level.", "known_errors": "This method missed our check against 13 measured step energies, some of which are free energies at high temperature. r²SCAN+rVV10's median error was 17% (PBEsol 11%, LDA 14%, RPBE 41%), within our mark of 20%, but only 61% of clearly different pairs came in the right order, where we asked for 80%. Its eight values on Cu, Ag, Pt and Pb were all within 20%, and two on TiN(100) within 31%. On Nb(110) it was five times the measured value, whose surface probably held oxygen. Its dipoles were 28% under the measured one on Cu(111), and 76% under on Pt(111). In PBEsol tests, steps' energies on Cu(111), Cu(100), Ru(0001), Mo(110) and Ir(111) stayed within ±1.5% in slabs 16 to 24 Å thick. Al's were up to 17% higher at 18 Å than at 24 Å with a denser k-mesh and wider smearing, and their dipoles were up to 3.5 times as large, or of the other sign. From 24 to 36 Å, four of Al's then stayed within ±3%, though their dipoles still moved by 10 to 28%. One on Ir(110) varied by ±9% from 18 to 30 Å, one on Pb(100) by ±10% from 18 to 24 Å, and one on Pb(111) by ±13% from 18 to 36 Å. On wide terraces of Cu and Ag, a k-mesh 1.7 times as dense each way moved them by 1 to 3%. Relaxing in each method moved those on Cu, Ru, Mo and TiN(100) by at most 0.5%. None of 13 steps found a lower structure when shaken in a cell twice as long.", "step_energy_meV_per_period": {"r²SCAN+rVV10": 278, "PBEsol": 280, "RPBE": 220, "LDA": 288}, "step_energy_meV_per_ang": {"r²SCAN+rVV10": 59.0, "PBEsol": 59.6, "RPBE": 46.2, "LDA": 61.4}, "agreement": "The methods agree on its sign, and their range is 25% of their mean.", "changes_in_PBEsol's_energy_per_period_in_numerical_checks": {"a slab about 18 Å thick in place of 24": "-17 meV (6%)", "a k-mesh about 1.25 times as coarse each way": "-2 meV (1%)", "the two flat slabs of the nearest thicknesses in place of the line through all": "-8 meV (3%)"}, "trial_with_spin": "In r²SCAN+rVV10, on the relaxation's k-mesh and begun with 1 μB on each transition-metal atom, the thinner slab kept no moment over 0.05 μB.", "vicinal_face's_surface_energy_J_per_m2": {"r²SCAN+rVV10": 3.597, "PBEsol": 3.416, "RPBE": 2.673, "LDA": 3.576}, "vicinal_face's_work_function_eV": {"r²SCAN+rVV10": 5.08, "PBEsol": 5.1, "RPBE": 4.85, "LDA": 5.34}, "step_dipole_debye_per_period": {"r²SCAN+rVV10": -0.067, "PBEsol": -0.054, "RPBE": -0.061, "LDA": -0.051}, "change_in_PBEsol's_dipole_on_the_thinner_slab": "+0.024 debye (43%)", "in_PBEsol": {"missing_neighbours_per_period_beyond_the_terraces'": 1.0, "estimate_from_the_terrace's_energy_and_square_roots_of_neighbour_counts_meV_per_period": 377, "fall_in_the_step's_energy_by_relaxation_meV_per_period": 59, "slab": {"face": "(7 5 -1)", "atoms": {"Ir": 53}, "thickness_in_the_terrace's_layers": 17.7, "cell_ang": [[4.697, 0.0, 0.0], [2.349, 6.78, 0.0], [0.0, 0.0, 35.0]], "upper_face's_atoms_that_lack_neighbours": ["Ir at 3.06 2.14 28.81; 6 neighbours; moved by -0.07 -0.03 -0.20; bonds -3.8%; d centre -2.83 eV", "Ir at 1.56 0.03 28.43; 7 neighbours; moved by -0.01 +0.03 -0.14; bonds -2.7%; d centre -3.01 eV", "Ir at 2.38 4.58 28.04; 8 neighbours; moved by +0.03 -0.03 -0.09; bonds -1.7%; d centre -3.12 eV", "Ir at 5.44 2.45 27.72; 10 neighbours; moved by -0.04 +0.01 +0.04; bonds -0.4%; d centre -3.41 eV", "Ir at 3.92 0.21 27.29; 11 neighbours; moved by +0.01 -0.06 +0.04; bonds -0.5%; d centre -3.70 eV", "Ir at 4.72 4.87 26.85; 11 neighbours; moved by +0.02 -0.01 +0.05; bonds -0.3%; d centre -3.69 eV"]}}, "terrace's_surface_energy_J_per_m2": {"r²SCAN+rVV10": 3.53, "PBEsol": 3.342, "RPBE": 2.619, "LDA": 3.501}, "terrace's_work_function_eV": {"r²SCAN+rVV10": 5.01, "PBEsol": 5.04, "RPBE": 4.78, "LDA": 5.28}, "bulk_lattices_ang": {"r²SCAN+rVV10": {"a": 3.848}, "PBEsol": {"a": 3.835}, "RPBE": {"a": 3.888}, "LDA": {"a": 3.826}}, "doubts": ["Some of these results are doubtful; see the notes after them."], "notes_on_the_results": {"doubts": ["The thinner slab moves PBEsol's dipole of -0.054 debye by 0.024, so the dipoles are only rough."]}, "run_times": ["r²SCAN+rVV10 fit of a bulk lattice, in VASP (1 atoms): 113 s on 16 vCPUs (AMD EPYC).", "PBEsol fit of a bulk lattice, in VASP (1 atoms): 34 s on 16 vCPUs (AMD EPYC).", "RPBE fit of a bulk lattice, in VASP (1 atoms): 33 s on 16 vCPUs (AMD EPYC).", "LDA fit of a bulk lattice, in VASP (1 atoms): 56 s on 16 vCPUs (AMD EPYC).", "PBEsol relaxation of a slab, in VASP, 2 runs (40 to 53 atoms): 564 to 921 s each on 32 vCPUs (AMD EPYC).", "r²SCAN+rVV10 single point of a slab, in VASP, 3 runs (40 to 53 atoms): 749 to 9,547 s each on 32 vCPUs (Intel Xeon).", "PBEsol relaxation of a slab, in VASP, 15 runs (10 to 24 atoms): 464 to 4,107 s each on 16 vCPUs (AMD EPYC, Intel Xeon).", "r²SCAN+rVV10 single point of a slab, in VASP, 19 runs (10 to 24 atoms): 1,045 to 14,156 s each on 16 vCPUs (AMD EPYC, Intel Xeon).", "PBEsol single point of a slab, in VASP, 3 runs (40 to 53 atoms): 1,972 to 2,816 s each on 32 vCPUs (AMD EPYC, Intel Xeon).", "PBEsol single point of a slab, in VASP, 18 runs (10 to 24 atoms): 356 to 4,240 s each on 16 vCPUs (AMD EPYC, Intel Xeon).", "RPBE single point of a slab, in VASP (53 atoms): 4,690 s on 32 vCPUs (Intel Xeon).", "RPBE single point of a slab, in VASP, 16 runs (10 to 24 atoms): 398 to 4,263 s each on 16 vCPUs (AMD EPYC, Intel Xeon).", "LDA single point of a slab, in VASP (53 atoms): 2,729 s on 32 vCPUs (Intel Xeon).", "LDA single point of a slab, in VASP, 18 runs (10 to 24 atoms): 371 to 4,477 s each on 16 vCPUs (AMD EPYC, Intel Xeon)."]}